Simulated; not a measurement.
{"formula": "KCoTeO6", "space_group": "P312", "property": "orbital make-up of the electronic states", "method": {"name": "r²SCAN+U (U = 2.3 eV on Co), with Löwdin's projections of the states", "program": "our DFT code", "known_error": "In our tests on eleven compounds of Cr to Ni, VASP's U, which acts on other orbitals than our DFT code's, gave the d states 1 to 9 points more of the valence edge, in one made the lowest empty state another band's, and moved the d states' centre up by up to 0.4 eV and the anion's p down by up to 0.6 in the five where those were compared, while another choice of orbitals often changes a share by 10 to 60% of itself."}, "notes": ["Our DFT code projects the states on free atoms' orbitals, made orthogonal by Löwdin's method, and our own script averages over energy, so counts and shares are approximate.", "A shell's centre is the mean energy of the middle 80% of its filled states, over all its element's atoms, and its marks are the means around their 10% and 90% points. Its count includes its share of the bonds, so a formally empty shell has one too.", "What a shell has below the lowest energy that is counted, as in the 2s bands of N, O and F, is left out, so its count can be short.", "Energies are from the valence-band top, and states are counted down to −12 eV, or −17 for K 3p and Te 5s. A shell may have gaps between its marks, so its centre is a mean and needn't be a level. Weight in a distant band can pull a mark far out, and the centre too.", "The U lowers the filled states of the shell that it acts on and raises the empty ones, so these figures depend on its size.", "The shares of the highest filled and the lowest empty state are means over any states that are degenerate with them. Those within 0.3 eV can differ, since a flatter band nearby can outweigh that state.", "The rest of the states lies in shells that aren't named, such as most elements' outer s, or in no orbital, as between the atoms. Most metals' empty p shells aren't projected on, so their neighbours' counts and shares take in part of that weight.", "These states are calculated without spin–orbit coupling, which would split Te 5p.", "The remaining notes are on the crystal's structure and ground state.", "In our tests on oxides, the gap in r²SCAN with a U missed measured ones by 0.5 eV on average, and was about as often too wide as too narrow.", "r²SCAN+U can choose the wrong magnetic order, or give one to a crystal that really has none."], "caution": "The crystal's structure or ground state is in some doubt; see the notes after the results.", "structure": {"cell": {"a": 5.026, "c": 6.01}, "sites": [["K", "1a", 0, 0, 0], ["Co", "1d", "1/3", "2/3", 0.5], ["Te", "1f", "2/3", "1/3", 0.5], ["O", "6l", 0.0113, 0.3931, 0.3213]], "relaxed_in": "r²SCAN+U (U = 2.3 eV on Co)", "starting_structure": "a calculated one from the Alexandria database"}, "values": {"filled_shells": {"K 3p": {"electrons_per_atom": 6.0, "centre_eV": -10.46, "lower_mark_eV": -10.5, "upper_mark_eV": -10.4}, "Co 3d": {"electrons_per_atom": 6.8, "centre_eV": -4.34, "lower_mark_eV": -6.3, "upper_mark_eV": -1.4}, "Te 5s": {"electrons_per_atom": 0.7, "centre_eV": -8.96, "lower_mark_eV": -9.4, "upper_mark_eV": -7.0}, "Te 5p": {"electrons_per_atom": 1.2, "centre_eV": -4.9, "lower_mark_eV": -6.1, "upper_mark_eV": -2.5}, "O 2p": {"electrons_per_atom": 4.9, "centre_eV": -2.26, "lower_mark_eV": -5.5, "upper_mark_eV": -0.5}}, "shares_within_0.3_eV_of_the_valence_band_top_percent": {"O 2p": 79, "Co 3d": 20, "the rest": 1}, "shares_within_0.3_eV_of_the_conduction_band_bottom_percent": {"Co 3d": 62, "O 2p": 36, "Te 5p": 1, "the rest": 2}, "shares_of_the_highest_filled_state_percent": {"O 2p": 82, "Co 3d": 17, "the rest": 1}, "shares_of_the_lowest_empty_state_percent": {"Co 3d": 71, "O 2p": 26, "the rest": 3}, "other_spins_edge_below_the_valence_band_top_eV": 0.37, "other_spins_edge_above_the_conduction_band_bottom_eV": 0.42, "top_and_bottom_have_opposite_spins": false}, "ground_state": {"method": "r²SCAN+U", "program": "our DFT code", "energy_above_hull_meV_per_atom": 103, "magnetic_order": "ferromagnetic", "kind_of_order_is_decided_in_this_method": false}, "notes_on_the_results": {"notes": ["The highest energy at which K 3p holds most of the states is −10.35 eV, and the next band begins 0.75 eV above that.", "The remaining notes are on the crystal's structure and ground state.", "The magnetic order is undecided, since the lowest states are too close to rank with confidence.", "The gap depends on the order: in r²SCAN+U and on the same k-points, another state, with opposed spins and no net moment, has a gap that is 0.07 eV wider.", "The electrons with a U may settle in several states, and this is the lowest that a search found in this cell."]}, "run_times": {"this_property": ["Our DFT code, r²SCAN+U single point with density of states (9 atoms, 245 k-points, 1,521-point k-mesh for the density of states, spin-polarised): 25 s on 16 vCPUs (Intel Xeon)."]}}